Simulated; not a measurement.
{"formula": "Li2MnSn3O8", "space_group": "R-3m", "property": "Mössbauer parameters", "of": {"nucleus": "119Sn"}, "method": {"name": "r²SCAN", "program": "dft", "known_error": "In our tests its isomer shifts missed 27 measured ones by 0.12 mm/s on average, and its splittings were typically a quarter off, and too large for tin(II)."}, "notes": ["The parameters are for atoms at rest. Velocities are for the γ ray of 23.87 keV. They are calculated without the U, on the structure and in the magnetic order that r²SCAN+U gave. The splitting has the sign of eQVzz, for the excited level's tabulated quadrupole moment Q of −132 mb (Stone, IAEA, INDC(NDS)-0833, 2021).", "The hyperfine field rests on the calculated magnetic order, leaves out its orbital and dipolar parts, and isn't given as a value. At Sb in Pd₂MnSb it was 15% too large (Phys. Rev. C 13, OSTI 7362589).", "The isomer shift is against CaSnO₃ or SnO₂, from the density at the nucleus by a straight line that is fitted to the measured shifts of 27 sites. How well it ranks similar crystals hasn't been tested.", "Spin–orbit coupling is left out, which can move the gradients at and beside Sn. In our tests it moved some heavy elements' by next to nothing, and Bi's in Bi₂Se₃ by over half.", "The gradients are those of the magnetic state, whose order, uneven filling of the orbitals or slight distortion can give a site a gradient or an asymmetry that the structure's symmetry forbids.", "The remaining notes are on the crystal's structure and ground state.", "In our tests on oxides of divalent Mn or Ni, the gap in r²SCAN with a U was mostly too narrow, by up to 1.8 eV.", "r²SCAN+U can choose the wrong magnetic order, or give one to a crystal that really has none."], "structure": {"cell": {"a": 6.242, "c": 15.41}, "sites": [["Li", "6c", 0, 0, 0.3853], ["Mn", "3a", 0, 0, 0], ["Sn", "9d", 0.5, 0, 0.5], ["O", "6c", 0, 0, 0.24], ["O", "18h", 0.1533, 0.8467, 0.0935]], "relaxed_in": "r²SCAN+U (U = 1.7 eV on Mn)", "starting_structure": "a calculated one, made by putting other elements into a structure from the Materials Project or the Crystallography Open Database and relaxing it with the learned potential PET-OMat"}, "values": {"sites": {"Sn": {"isomer_shift_mm_per_s": 0.28, "quadrupole_splitting_mm_per_s": -0.89, "Vzz_1e21_V_per_m2": 10.5, "asymmetry": 0.34, "Vzz_axis": "at 78° to its shortest bond (to O)", "contact_hyperfine_field_T": null}}}, "ground_state": {"method": "r²SCAN+U", "program": "dft", "energy_above_hull_meV_per_atom": 28, "magnetic_order": "antiferromagnetic"}, "notes_on_the_results": {"notes": ["At Sn the calculation gives a contact hyperfine field of zero.", "By Löwdin's projections, Sn's valence shell holds 0.85 s and 1.50 p electrons, of which the p orbital along the axis of Vzz holds 0.48 electrons, and the two across it 0.51 each on average. These counts move charge from anions to cations, so they compare only between sites with like neighbours, and to about 0.03 electron. In our tests an imbalance of under 0.2 electron followed the gradient poorly. In a few test crystals an s electron was worth about +3.6 mm/s of shift, and a p electron −0.4."]}, "run_times": {"this_property": ["r²SCAN single point (28 atoms, 32 k-points, spin-polarised): 12 s on 4 vCPUs (AMD EPYC).", "r²SCAN single point (28 atoms, 108 k-points, spin-polarised): 5 s on 16 vCPUs (AMD EPYC).", "r²SCAN single point with electric field gradients (28 atoms, 108 k-points, spin-polarised): 17 s on 16 vCPUs (Intel Xeon).", "r²SCAN single point (28 atoms, 108 k-points, spin-polarised): 18 s on 16 vCPUs (Intel Xeon).", "Together these used 11 vCPU-minutes."]}}